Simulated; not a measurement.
{"formula": "CaZnCoF6", "space_group": "P-31c", "property": "dielectric response", "method": {"name": "r²SCAN+U (U = 2.3 eV on Co) finite displacements for the vibrations and the Born charges, by forces and Berry phases, and HSE06 perturbation theory for the electronic permittivity, at 0 K, in its magnetic order", "program": "dft", "known_error": "In our tests of this method on magnetic insulators in which HSE06 gave a value, most of them with a U, the electronic permittivity was typically 5% from the measured one (12 crystals, whose mean errors reached 10%), and the static one typically 7% (15, many measured at room temperature, whose mean errors reached 21%)."}, "notes": ["Perturbation theory here doesn't take r²SCAN with spin, so the electronic permittivity is HSE06's, on the same structure.", "The indices and the reflectance, at normal incidence, hold well below the gap and above the vibrations, and the polarisability is by Clausius and Mossotti's relation. A single permittivity is a mean over directions, and the single index and the reflectance follow from the mean electronic permittivity. The principal indices are listed lowest first, and the birefringence is their spread.", "Tensors have x along a and y in the plane of a and b, and a Born tensor is that of the atom at its site's listed position, with a row for each direction of the field.", "The listed frequencies are harmonic, at Γ and transverse, with each degenerate set given once. Stability away from Γ wasn't calculated.", "The remaining notes are on the crystal's structure and ground state.", "In our tests on five chlorides and bromides, the gap in r²SCAN with a U was up to 1.5 eV too narrow. We have tested no fluoride, whose gap may be several eV too narrow.", "r²SCAN+U can choose the wrong magnetic order, or give one to a crystal that really has none."], "caution": "The crystal's structure or ground state is in some doubt; see the notes after the results.", "structure": {"cell": {"a": 5.285, "c": 9.688}, "sites": [["Ca", "2b", 0, 0, 0], ["Zn", "2c", "1/3", "2/3", 0.25], ["Co", "2d", "2/3", "1/3", 0.25], ["F", "12i", -0.0019, 0.3484, 0.6376]], "relaxed_in": "r²SCAN+U (U = 2.3 eV on Co)", "starting_structure": "a calculated one from the Alexandria database"}, "values": {"static_permittivity": 6.56, "electronic_permittivity": 2.17, "ionic_permittivity": 4.4, "refractive_index": 1.47, "principal_refractive_indices": [1.448, 1.484, 1.484], "birefringence": 0.036, "reflectance_below_the_gap": 0.036, "electronic_polarisability_Å3_per_formula_unit": 7.83, "static_permittivity_tensor": [[6.14, 0, 0], [0, 6.14, 0], [0, 0, 7.41]], "electronic_permittivity_tensor": [[2.2, 0, 0], [0, 2.2, 0], [0, 0, 2.1]], "born_charges_e": [{"site": "Ca", "mean": 2.44, "tensor": [[2.37, -0.01, 0], [0.01, 2.37, 0], [0, 0, 2.6]]}, {"site": "Zn", "mean": 2.19, "tensor": [[2.34, 0, 0], [0, 2.34, 0], [0, 0, 1.88]]}, {"site": "Co", "mean": 2.1, "tensor": [[2.22, 0, 0], [0, 2.22, 0], [0, 0, 1.85]]}, {"site": "F", "mean": -1.12, "tensor": [[-1.17, -0.09, 0.16], [-0.09, -1.14, -0.31], [0.17, -0.33, -1.05]]}], "infrared_active_frequencies_cm-1": [113, 120, 124, 168, 184, 221, 244, 276, 277, 319, 341, 351, 357, 414], "permittivity_that_each_adds": [0.0, 0.79, 0.36, 0.12, 1.01, 0.09, 0.01, 0.05, 0.01, 0.06, 0.1, 1.27, 0.52, 0.01], "other_optical_frequencies_cm-1": [91, 105, 110, 146, 203, 215, 225, 240, 240, 242, 266, 310, 336, 354, 402, 408, 409, 460, 467, 487], "highest_polar_longitudinal_frequency_cm-1": 504}, "ground_state": {"method": "r²SCAN+U", "program": "dft", "energy_above_hull_meV_per_atom": 22, "magnetic_order": "ferromagnetic", "kind_of_order_is_decided_in_this_method": false}, "notes_on_the_results": {"notes": ["Of the 4.40 that the ions add to the mean permittivity, 1.27 comes from the vibration at 351 cm⁻¹ (kinetic energy 72% F and 16% Co), 1.01 from that at 184 cm⁻¹ (82% F and 12% Ca) and 0.79 from that at 120 cm⁻¹ (51% F, 26% Zn, 13% Ca and 11% Co). The polar vibrations' mean frequency, weighted by what each adds and taken over inverse squares, is 183 cm⁻¹.", "The lowest optical vibration's kinetic energy is 45% F, 30% Zn and 25% Co, and the highest one's 81% F and 19% Ca.", "The structure's symmetry forbids piezoelectricity.", "For comparison, the crystal was relaxed again and calculated wholly in PBEsol, with a U of 3.32 eV on Co. Its volume there is 0.3% smaller. Its gap on the k-mesh is then 3.45 eV. That gives a mean electronic permittivity of 2.40 and a static one of 7.12, with the lowest vibration at 89 cm⁻¹. That relaxation, and any run in PBEsol with phonons or Berry phases, count in this record's times, but not in its values.", "The remaining notes are on the crystal's structure and ground state.", "The magnetic order is undecided, since the lowest states are too close to rank with confidence."]}, "run_times": {"this_property": ["r²SCAN+U finite-difference Γ-point phonons with their ground state (18 atoms, 48 k-points, spin-polarised): 4.5 min on 16 vCPUs (Intel Xeon).", "r²SCAN+U single point with Berry-phase polarisation (18 atoms, 75 k-points, spin-polarised): 21 s on 4 vCPUs (Intel Xeon).", "r²SCAN+U single point with Berry-phase polarisation, 9 runs (18 atoms, 75 k-points, spin-polarised): 12 to 45 s each on 16 vCPUs, summing to 4.2 min.", "HSE06 single point (18 atoms, 12 k-points, spin-polarised): 65 s on 16 vCPUs (Intel Xeon).", "HSE06 DFPT permittivity and Born charges with their ground state (18 atoms, 12 k-points, further k-points of its own for the field's response, spin-polarised): 4.6 min on 16 vCPUs (Intel Xeon).", "PBEsol+U single point, 5 runs (18 atoms, spin-polarised): from 8 s (48 k-points) to 26 s (196 k-points) on 4 vCPUs (AMD EPYC), summing to 62 s.", "PBEsol+U search for the lowest filling of the orbitals, 2 runs (18 atoms, 12 k-points, spin-polarised, light settings): 6 to 46 s each on 4 vCPUs (AMD EPYC).", "PBEsol+U relaxation (18 atoms, 48 k-points, spin-polarised, 5 steps): 20 s on 4 vCPUs (AMD EPYC).", "PBEsol+U single point with band energies (18 atoms, 196 k-points, bands at 53 k-points, spin-polarised): 16 s on 16 vCPUs (AMD EPYC).", "PBEsol+U single point with band energies (18 atoms, 196 k-points, bands at 9 k-points, spin-polarised): 25 s on 4 vCPUs (AMD EPYC).", "PBEsol+U DFPT Γ-point phonons, permittivity and Born charges with their ground state (18 atoms, 48 k-points, spin-polarised): 3.0 min on 16 vCPUs (AMD EPYC).", "Together these used 4.9 vCPU-hours."]}}